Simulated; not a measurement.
{"material": "amorphous Zn₃₅In₂₇Sn₂₄Al₁₄ oxide", "family": "amorphous oxide semiconductors", "design": {"base": "Zn", "second": "Sn", "second_percent": 24, "third": "Al", "third_percent": 14, "fourth": "In", "fourth_percent": 27}, "nominal_atomic_percent": {"Al": 5.73, "In": 11.04, "O": 59.1, "Sn": 9.82, "Zn": 14.31}, "method": "One cell of this glass, which learned potentials quenched from the melt and DFT then relaxed. One cell's values scatter about the glass's. Springs kept the hot anions from pairing. So fast a quench leaves more disorder than a real glass has, and the composition may really crystallise or unmix. VASP then calculated the cells in r²SCAN+rVV10 at one k-point, without spin. A cell counts as relaxed if no force is over 0.15 eV/Å. A learned potential proposes how the ions follow a strain or a field, and directions in which it slides are pinned. That can leave one cell's modulus a fifth too high. The moduli are Voigt's averages, an upper bound. Neighbours are counted within 1.32 times the cation's usual distance to its three nearest anions, and their means are over the cations. The mean bond length averages each kind of bond's median. The formation energy is from the elements' crystals and molecules, whose runs had their own cutoff and k-meshes, with no correction. The electrons' responses are plain r²SCAN's. The spectrum is of independent electrons on a finer mesh, with the empty bands raised by HSE06's shift. Tauc's line is fitted where α is 30,000 to 200,000 per cm, and no gap is given where it ends well below the cells' lowest transitions. The index is at 633 nm, from ε∞ in a finite field, with that spectrum's dispersion.", "check_against_measurements": {"summary": "Against measurements on dense films and bulk glasses of oxides and oxynitrides, this method's mean error, and its root-mean-square error in a change, were: density 1% low and 5% (45 cases); Young's modulus 18% low and 21% (29 cases); index 1% high and 3% (34 cases); dielectric constant κ 3% low and 37% (76 cases); Tauc gap 13% low and 23% (31 cases, and 1 with no value). Over amorphous materials of all sorts, they were 1% high and 2% for 50 bond lengths, and 1% high and 13% for 53 coordination numbers. No formation energy or thermal conductivity was compared.", "properties": {"density": {"bar": "met", "least_change_taken_as_resolved": "12%"}, "Young's modulus": {"bar": "missed, with an error in a change of 21% (23% among films), against a bar of 11% and 64% for predicting no change", "least_change_taken_as_resolved": "26%"}, "refractive index": {"bar": "missed, with an error in a change of 4.1% among films, against a bar of 3.5% and 19% for predicting no change", "least_change_taken_as_resolved": "7%"}, "dielectric constant κ": {"bar": "missed, with an error in a change of 37% (45% among films), against a bar of 15% and 90% for predicting no change", "least_change_taken_as_resolved": "57%"}, "mean bond length": {"bar": "missed, with an error in a change of 2.7% among films, against a bar of 2% and 22% for predicting no change", "least_change_taken_as_resolved": "4%"}, "mean coordination number": {"bar": "missed, with an error in a change of 13% (15% among films), against a bar of 10% and 69% for predicting no change", "least_change_taken_as_resolved": "17%"}}}, "atoms_in_the_cell": {"Al": 6, "In": 10, "O": 58, "Sn": 10, "Zn": 14}, "density_g_per_cm3": 6.031, "youngs_modulus_gpa": 123.238, "mean_coordination": 5.025, "mean_bond_length_angstrom": 2.041, "formation_energy_ev_per_atom": -1.952, "bulk_modulus_gpa": 108.896, "shear_modulus_gpa": 46.988, "failures": [], "structure_from_the_learned_potential": {"cubic_cell_side_angstrom": 10.613, "positions_angstrom": {"Al": [[10.356, 7.672, 7.688], [3.335, 1.81, 3.506], [7.388, 6.903, 8.876], [5.773, 1.156, 4.481], [6.799, 1.19, 1.329], [4.353, 7.664, 8.747]], "In": [[2.148, 5.24, 8.763], [6.673, 9.673, 9.929], [7.297, 8.994, 6.598], [2.623, 8.975, 3.28], [6.969, 3.741, 10.345], [1.474, 7.483, 0.407], [7.045, 9.083, 3.011], [8.648, 4.534, 7.578], [5.385, 4.837, 7.467], [3.875, 10.177, 6.329]], "O": [[2.066, 2.646, 4.361], [9.796, 3.634, 5.951], [0.877, 7.973, 4.296], [2.513, 0.772, 9.69], [8.933, 6.562, 8.115], [5.039, 8.422, 2.642], [1.721, 3.41, 7.477], [10.412, 8.043, 1.465], [3.462, 4.268, 2.151], [2.973, 1.465, 1.815], [7.418, 4.271, 3.457], [6.642, 0.616, 3.06], [6.162, 7.912, 8.017], [7.963, 7.081, 2.734], [5.978, 10.472, 5.86], [8.058, 1.88, 0.135], [7.096, 5.303, 6.414], [2.127, 5.441, 5.031], [9.311, 8.715, 6.596], [0.859, 6.313, 7.284], [5.586, 0.554, 0.203], [4.004, 0.369, 4.323], [5.816, 5.73, 1.341], [10.607, 0.733, 8.568], [0.665, 2.889, 0.614], [0.865, 5.655, 10.287], [7.906, 7.899, 10.235], [3.391, 9.023, 8.114], [7.538, 10.516, 8.2], [6.893, 3.18, 8.253], [0.225, 5.422, 2.663], [5.098, 8.379, 10.298], [2.521, 9.368, 1.131], [7.799, 10.051, 1.203], [4.788, 0.857, 7.997], [7.006, 2.094, 5.519], [8.6, 4.892, 0.231], [6.38, 5.513, 9.216], [6.718, 7.917, 4.898], [3.298, 6.795, 10.049], [10.209, 0.933, 5.647], [0.361, 8.529, 9.27], [9.121, 9.343, 3.752], [1.102, 8.939, 6.787], [6.037, 2.874, 1.355], [1.148, 10.533, 3.593], [3.448, 8.408, 5.2], [4.863, 2.635, 3.908], [5.296, 5.622, 4.244], [3.818, 6.267, 7.596], [10.33, 0.158, 0.68], [9.329, 6.292, 4.912], [9.733, 3.105, 8.599], [2.225, 0.839, 7.014], [9.437, 1.985, 3.051], [4.302, 3.23, 6.808], [2.76, 7.021, 2.243], [3.425, 3.649, 9.613]], "Sn": [[10.581, 9.605, 5.193], [7.364, 5.961, 4.532], [0.185, 2.155, 7.09], [3.273, 2.153, 8.289], [9.994, 7.184, 3.192], [4.455, 7.159, 1.141], [1.59, 10.017, 8.467], [9.962, 1.832, 10.202], [5.42, 4.2, 2.745], [6.566, 1.429, 7.342]], "Zn": [[9.474, 9.029, 0.116], [0.44, 1.86, 3.956], [2.664, 3.16, 0.756], [2.324, 7.13, 6.165], [1.391, 0.382, 1.534], [2.134, 5.302, 3.075], [9.288, 0.202, 2.43], [0.26, 5.271, 5.549], [7.713, 6.354, 1.0], [4.836, 7.431, 4.407], [2.885, 3.811, 5.662], [10.386, 4.64, 0.926], [8.407, 2.861, 4.392], [3.808, 0.083, 0.436]]}}, "structure_relaxed_by_dft": {"cubic_cell_side_angstrom": 10.612, "positions_angstrom": {"Al": [[10.356, 7.67, 7.692], [3.331, 1.81, 3.51], [7.381, 6.909, 8.869], [5.768, 1.156, 4.483], [6.798, 1.189, 1.335], [4.354, 7.662, 8.744]], "In": [[2.152, 5.24, 8.759], [6.668, 9.675, 9.934], [7.299, 8.993, 6.592], [2.633, 8.985, 3.275], [6.958, 3.739, 10.343], [1.472, 7.483, 0.404], [7.039, 9.079, 3.019], [8.653, 4.536, 7.579], [5.386, 4.835, 7.455], [3.875, 10.168, 6.329]], "O": [[2.064, 2.653, 4.36], [9.792, 3.628, 5.948], [0.883, 7.975, 4.295], [2.513, 0.781, 9.689], [8.927, 6.569, 8.109], [5.033, 8.424, 2.645], [1.722, 3.406, 7.486], [10.415, 8.046, 1.471], [3.467, 4.28, 2.145], [2.979, 1.467, 1.818], [7.417, 4.273, 3.457], [6.636, 0.615, 3.061], [6.154, 7.912, 8.008], [7.965, 7.08, 2.735], [5.975, 10.47, 5.852], [8.05, 1.877, 0.135], [7.102, 5.292, 6.408], [2.129, 5.449, 5.031], [9.314, 8.716, 6.596], [0.856, 6.308, 7.287], [5.583, 0.558, 0.208], [3.996, 0.37, 4.327], [5.819, 5.728, 1.351], [10.605, 0.728, 8.563], [0.669, 2.877, 0.612], [0.869, 5.647, 10.288], [7.901, 7.898, 10.228], [3.391, 9.024, 8.119], [7.545, 10.51, 8.199], [6.891, 3.178, 8.252], [0.22, 5.42, 2.663], [5.107, 8.367, 10.295], [2.513, 9.377, 1.127], [7.793, 10.043, 1.21], [4.8, 0.862, 7.999], [7.007, 2.092, 5.516], [8.6, 4.881, 0.22], [6.377, 5.516, 9.21], [6.708, 7.913, 4.901], [3.298, 6.797, 10.044], [10.199, 0.935, 5.647], [0.365, 8.523, 9.273], [9.116, 9.341, 3.762], [1.104, 8.942, 6.79], [6.041, 2.874, 1.363], [1.15, 10.538, 3.597], [3.442, 8.411, 5.199], [4.86, 2.633, 3.911], [5.294, 5.612, 4.255], [3.822, 6.267, 7.593], [10.326, 0.154, 0.67], [9.328, 6.292, 4.916], [9.727, 3.098, 8.596], [2.228, 0.836, 7.011], [9.433, 1.983, 3.037], [4.304, 3.224, 6.801], [2.751, 7.029, 2.238], [3.441, 3.649, 9.608]], "Sn": [[10.583, 9.608, 5.196], [7.364, 5.962, 4.532], [0.186, 2.155, 7.088], [3.278, 2.154, 8.283], [9.994, 7.184, 3.197], [4.454, 7.153, 1.142], [1.591, 10.017, 8.471], [9.953, 1.829, 10.198], [5.422, 4.198, 2.752], [6.578, 1.428, 7.341]], "Zn": [[9.462, 9.025, 0.125], [0.436, 1.868, 3.951], [2.671, 3.165, 0.754], [2.313, 7.133, 6.157], [1.385, 0.394, 1.528], [2.134, 5.301, 3.075], [9.301, 0.191, 2.43], [0.26, 5.264, 5.541], [7.721, 6.352, 0.998], [4.827, 7.422, 4.418], [2.89, 3.822, 5.66], [10.383, 4.631, 0.924], [8.413, 2.863, 4.388], [3.807, 0.089, 0.443]]}}, "run_times": ["melt and quench on the learned potential PET-MAD-S 1.6 (with VASP's single points, to correct its pressure), 6 runs (98 to 100 atoms): 3,680 to 5,804 s each on 16 vCPUs (AMD EPYC).", "r²SCAN+rVV10 relaxation in VASP, 6 runs (98 to 100 atoms): 1,024 to 4,036 s each on 16 vCPUs (AMD EPYC, Intel Xeon).", "r²SCAN response to a field in VASP, 4 runs (98 to 100 atoms): 2,090 to 3,215 s each on 16 vCPUs (AMD EPYC).", "r²SCAN+rVV10 force constants in VASP, 4 runs (98 to 100 atoms): 2,182 to 2,445 s each on 16 vCPUs (AMD EPYC).", "r²SCAN+rVV10 elastic constants in VASP, 6 runs (98 to 100 atoms): 1,992 to 3,168 s each on 16 vCPUs (AMD EPYC, Intel Xeon).", "HSE06 levels in VASP, 4 runs (98 to 100 atoms): 243 to 390 s each on 16 vCPUs (AMD EPYC, Intel Xeon).", "r²SCAN optical spectrum in VASP, 4 runs (98 to 100 atoms): 1,361 to 1,947 s each on 16 vCPUs (AMD EPYC, Intel Xeon)."]}